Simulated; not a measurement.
{"formula": "Cs2TlRhBr6", "space_group": "Fm-3m", "property": "electric field gradients and quadrupole couplings", "method": {"name": "r²SCAN+rVV10", "program": "dft", "known_error": "In our tests on 74 crystals, 83 quadrupole couplings of various elements lay typically 10% from the measured ones, and within 25% four times in five, though small ones can be far off."}, "notes": ["The gradients are for atoms at rest. Vzz is the tensor's principal value of largest size. A coupling is the size of eQVzz/h, for the isotope's tabulated quadrupole moment Q (Stone, IAEA, INDC(NDS)-0833, 2021).", "Spin–orbit coupling is left out, which can move the gradients at and beside Tl. In our tests it moved some heavy elements' by next to nothing, and Bi's in Bi₂Se₃ by over half.", "The remaining notes are on the crystal's structure and ground state.", "In our tests on compounds of Rh, Ir, Pd, Pt or Au with oxygen or a halogen, the gap in r²SCAN+rVV10 was typically 30 to 50% narrower than HSE06's, which may itself be too wide.", "With spin–orbit coupling a gap in r²SCAN+rVV10 is usually too narrow, so it needn't be nearer the real one than the gap without."], "values": {"sites": {"Cs": {"Vzz_1e21_V_per_m2": 0.0}, "Tl": {"Vzz_1e21_V_per_m2": 0.0}, "Rh": {"Vzz_1e21_V_per_m2": 0.0}, "Br": {"Vzz_1e21_V_per_m2": 40.7, "asymmetry": 0.0, "Vzz_axis": "along ⟨100⟩ (towards a neighbouring Rh)", "isotope": "79Br", "quadrupole_coupling_size_MHz": 304, "highest_NQR_line_MHz": 152}}}, "structure": {"cell": {"a": 11.058}, "sites": [["Cs", "8c", 0.25, 0.25, 0.25], ["Tl", "4a", 0, 0, 0], ["Rh", "4b", 0.5, 0.5, 0.5], ["Br", "24e", 0.2742, 0, 0]], "relaxed_in": "r²SCAN+rVV10", "starting_structure": "a calculated one from the Alexandria database"}, "ground_state": {"method": "r²SCAN+rVV10", "program": "dft", "energy_above_hull_meV_per_atom": 13, "magnetic_order": "none"}, "notes_on_the_results": {"notes": ["Among the atoms of Br, Vzz lies along 3 different directions.", "By Löwdin's projections, Br's p orbital along the axis of Vzz holds 1.54 electrons, and the two across it 1.89 each on average. These counts move charge from anions to cations, so they compare only between sites with like neighbours, and to about 0.03 electron. In our tests such counts followed large changes of a gradient, but not always those of about 10%."]}, "run_times": {"this_property": ["r²SCAN+rVV10 single point with electric field gradients (10 atoms, 5×5×5 k-mesh): 8 s on 4 vCPUs (AMD EPYC).", "r²SCAN+rVV10 single point (10 atoms, 5×5×5 k-mesh): 11 s on 4 vCPUs (AMD EPYC).", "Together these used 76 vCPU-seconds."]}}